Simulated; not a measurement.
{"formula": "MgIn2Al", "space_group": "P4mm", "property": "Bader charges", "method": {"name": "r²SCAN, with Bader's analysis of the density", "program": "our DFT code", "known_error": "In our tests on over 100 crystals, our DFT code's and VASP's mean charges of an element differed by 0.01 e in the median, and by about 0.3 e at most, in perchlorates, where our DFT code's match a calculation with all the electrons."}, "notes": ["Sites are numbered by element in the order of the structure's list, and are given only where an element's atoms differ by 0.05 e or more.", "A Bader charge is not an oxidation state: in a salt it's usually smaller, and in an alloy it also counts how the atoms share the space.", "Our own script averages the atoms' charges, and gives any maximum of the density on a bond between two like atoms of a non-metal or metalloid to those atoms.", "Electrons between the atoms, as in an electride, count as an atom's unless the density has a maximum there."], "structure": {"cell": {"a": 3.209, "c": 8.656}, "sites": [["Mg", "1a", 0, 0, 0], ["In", "1a", 0, 0, 0.4597], ["In", "1b", 0.5, 0.5, 0.7458], ["Al", "1b", 0.5, 0.5, 0.2209]], "relaxed_in": "r²SCAN", "starting_structure": "a calculated one from the Alexandria database"}, "values": {"mean_charges_e": {"Mg": 1.44, "In": -0.35, "Al": -0.75}, "charges_of_unlike_sites_e": {"In1": -0.11, "In2": -0.59}, "mean_basin_volumes_Å3": {"Mg": 7.6, "In": 27.4, "Al": 26.7}}, "ground_state": {"method": "r²SCAN", "program": "our DFT code", "energy_above_hull_meV_per_atom": 123, "magnetic_order": "none"}, "run_times": {"this_property": ["Our DFT code, r²SCAN single point with Bader charges (4 atoms, 2,420 k-points): 33 s on 4 vCPUs (Intel Xeon)."]}}